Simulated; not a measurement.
{"step": "CH3CCH* → CH3CC* + H*", "face": "NiSi₂(111)", "about": "Part of a network of reactions for the thermal atomic layer deposition of NiSi2 on itself. The slab was cut from the crystal at rev-vdW-DF2's lattice (a = 5.437 Å), and is 10.9 Å thick, with its lowest 50% of atoms held and Si outermost. In rev-vdW-DF2 it had the lowest surface energy of 18 endings of 9 low-index faces that aren't polar, each in its smallest cell, at chemical potentials midway between those of the film's equilibria with its two neighbouring solids. In rev-vdW-DF2's tests of this slab with Cl, CO and an adatom, a finer k-mesh than the energies' moved an energy of adsorption by up to 0.02 eV (2.5%), a wider cell (where the site was the same) by 0.009 eV (1.1%), and more held layers by 0.01 eV (1.2%), where the percentages are of those energies' mean size.", "method": "Plane-wave PAW DFT in our DFT code. rev-vdW-DF2 made the structures and vibrations, from starts that learned potentials proposed, and r²SCAN+rVV10, optB88-vdW and RPBE are single points on those structures. optB88-vdW is close kin to rev-vdW-DF2, so their agreement shows little, and RPBE has no dispersion, so it binds large fragments too weakly. A star marks what is adsorbed. Each fragment is alone in its cell on a clean face, where a film that grows is crowded and rough. Energies are electronic, with no zero-point energy unless they say so. The slab is Ni36Si72, with its lowest 54 atoms held, in a cell of 1.15 nm² by 27.5 Å, with a dipole correction. Its k-mesh is 2×2 shifted for structures and 3×3 shifted for energies, which are extrapolated from a Gaussian smearing of 0.2 eV. Each energy had a search for lower electronic states. rev-vdW-DF2's also tested for a magnet, and the other methods have spin only where it found one. Wavenumbers are with the slab held still, so by the reduced mass the stretch of a bond to one of its atoms is too low, by up to about half where that atom is much the lighter. Reactants and products are each at their lowest found, and apart, from runs that aren't among those timed here. Free molecules and solids were relaxed in rev-vdW-DF2 too, in cells and meshes of their own, and each method has one cutoff for them and the slab. Atoms count as bonded within 1.22 times the sum of their covalent radii plus 0.1 Å, and hollows of different stacking aren't told apart.", "search": "The learned potential PET-MAD began 18 scans and 40 guesses with the bonds half made, and refined the lowest, which it also tried at 24 other places. Another learned potential climbed from 32 copies of the lowest tops. DFT tried 2 of the lowest paths, and a lower one may exist. Moves between sites and conformers are taken to be faster than the step. One calculator jumped between all these structures, which is the likely cause of any warning on its trajectory's energy.", "known_errors": ["Against 15 barriers of small molecules on Ru, Rh, Ir and NiAl, derived from measurements (three are those of functionals that match molecular beams, one of them RPBE), the mean absolute error was 0.41 eV (46% of the mean size) in rev-vdW-DF2, 0.50 (55%) in r²SCAN+rVV10, 0.35 (39%) in optB88-vdW and 0.16 (18%) in RPBE. On average rev-vdW-DF2 put the 7 from the gas 0.56 eV (77%) too low, the 5 splittings on the surface 0.29 eV (31%) too low and the 3 recombinations 0.28 eV (22%) too high. In rev-vdW-DF2, 29 differences between them of over 0.2 eV (0.87 on average) were 58% off, and 86% had the right sign. So rev-vdW-DF2 missed our pass mark (0.2 eV and 25%, with differences under 50% off and 85% right in sign). RPBE met it. Trends between faces are barely tested. No measured case had a halogen, a precursor or a large ligand, or was on Mo or a silicide.", "A random 162 steps were searched again on PET-MAD alone, about three times as hard and from another seed. In rev-vdW-DF2 its top was over 0.1 eV lower (about 14% of a typical barrier) in 24, and that much higher in 11. Only 10 of the lower ones were converged saddles that lead to the products, and those were at most 0.5 eV lower.", "As a test of the program alone, VASP made r²SCAN+rVV10 single points on the same structures for 1099 steps of smaller fragments without spin. Its barriers differed from our DFT code's by a mean 0.004 eV (0.6% of their mean size), and by at most 0.03."], "outcome": "The top is a saddle that was converged on DFT's forces, with a negative curvature along its mode. DFT relaxations from its two sides gave the structures before and after it. Those could stop at 0.05 eV/Å, so either may be a shelf and no true minimum.", "top_above_the_reactants_eV": {"rev-vdW-DF2": 1.43, "r²SCAN+rVV10": 1.55, "optB88-vdW": 1.44, "RPBE": 1.31, "range": "0.24 eV, 17% of their mean size (0.12 eV without RPBE)"}, "top_above_the_free_molecule_eV": {"rev-vdW-DF2": -0.37, "r²SCAN+rVV10": -0.45, "optB88-vdW": -0.32, "RPBE": 0.35, "range": "0.80 eV, 215% of their mean size (0.13 eV without RPBE)", "signs": "differ, but only by RPBE's"}, "reaction_energy_eV": {"rev-vdW-DF2": 0.74, "r²SCAN+rVV10": 0.77, "optB88-vdW": 0.69, "RPBE": 0.59, "range": "0.18 eV, 26% of their mean size (0.08 eV without RPBE)", "signs": "agree"}, "rates": {"about": "By transition-state theory, at kT/h over the highest in free energy of the top and the two sides, with no tunnelling, diffusion or count of equivalent paths. Where two fragments meet, a constant is per site, and is to be multiplied by both coverages. The adsorbate's atoms vibrate harmonically on a rigid slab, with imaginary modes and those under 50 cm⁻¹ raised to that, which understates the entropy of what is loosely bound.", "°C": [200, 300, 400], "forward": {"rev-vdW-DF2_zero_point_change_to_the_top_eV": -0.19, "rev-vdW-DF2_prefactor_over_the_top_at_300_°C_per_s": "2.6e+13", "log10_rate_constant_per_s": {"rev-vdW-DF2": [0.1, 2.5, 4.2], "r²SCAN+rVV10": [-1.2, 1.4, 3.3], "optB88-vdW": [0.0, 2.4, 4.1], "RPBE": [1.4, 3.6, 5.1], "range": [2.6, 2.2, 1.8], "range_without_RPBE": [1.3, 1.1, 0.9]}}, "backward": {"rev-vdW-DF2_zero_point_change_to_the_top_eV": -0.07, "rev-vdW-DF2_prefactor_over_the_top_at_300_°C_per_s": "1.0e+13", "log10_rate_constant_per_s": {"rev-vdW-DF2": [6.4, 7.6, 8.4], "r²SCAN+rVV10": [5.4, 6.7, 7.7], "optB88-vdW": [5.8, 7.1, 8.0], "RPBE": [6.1, 7.3, 8.2], "range": [1.0, 0.9, 0.7], "range_without_RPBE": [1.0, 0.9, 0.7]}}, "from_the_gas": {"about": "Of an ideal gas that is trapped at every collision, and then either leaves or takes this step, on 15 sites a nm².", "collisions_per_site_and_s_at_10_Pa": [13000.0, 12000.0, 11000.0], "log10_chance_per_collision": {"rev-vdW-DF2": [-0.1, -0.3, -0.6], "r²SCAN+rVV10": [0.0, -0.1, -0.3], "optB88-vdW": [-0.2, -0.6, -0.9], "RPBE": [-6.9, -6.3, -5.9], "range": [6.9, 6.2, 5.6], "range_without_RPBE": [0.2, 0.5, 0.6]}}}, "in_rev-vdW-DF2": {"apart": {"CH3CCH*": "C to 1 Ni and 1 Si (×2)", "CH3CC*": "C to 1 Ni and 2 Si; C to 1 Si", "H*": "H to 1 Si"}, "along_the_path": {"before": {"eV_against_the_top_on_the_structures_mesh": -1.46, "parting_C1–H2_Å": 1.1, "bonded": "C to 1 Ni and 1 Si (×2)"}, "top": {"eV_against_the_top_on_the_structures_mesh": 0.0, "parting_C1–H2_Å": 1.5, "bonded": "C to 1 Ni and 1 Si; H to 1 Si; C to 1 Si"}, "after": {"eV_against_the_top_on_the_structures_mesh": -0.89, "parting_C1–H2_Å": 2.99, "bonded": "C to 1 Ni and 2 Si; H to 1 Si; C to 1 Si"}}, "at_the_top": {"bonds_to_the_slab_Å": {"C1–Si(s)": [1.89], "C1–Ni(s)": [2.05], "H2–Si(s)": [1.73], "C3–Si(s)": [1.87]}, "own_bonds_Å": {"C1–C3": 1.39, "C3–C4": 1.49, "C4–H5": 1.1, "C4–H6": 1.1, "C4–H7": 1.11}, "bader_charge_e": -1.63, "bader_charges_e": {"C1": -0.88, "H2": -0.18, "C3": -0.67, "C4": 0.04, "H5": 0.02, "H6": 0.02, "H7": 0.02}, "work_function_eV": {"clean": 4.74, "with_it": 4.49}, "d_band_centre_of_the_bonded_atoms_when_clean_eV": -2.67, "largest_move_of_a_slab_atom_Å": 0.24, "wavenumbers_cm-1": "1226i 61 103 161 281 317 388 485 602 840 950 970 1064 1181 1340 1364 1414 1424 2903 2962 3001", "structure_Å": "C1 0.00 0.00 1.03; H2 -1.32 -0.64 1.32; C3 1.05 -0.72 1.58; C4 1.41 -0.88 3.01; H5 1.10 0.00 3.60; H6 2.49 -1.03 3.14; H7 0.91 -1.77 3.44; Ni(s) -0.16 -0.45 -0.96; Si(s) -0.19 1.66 0.15; Si(s) -2.11 -1.48 0.03; Si(s) 1.73 -1.51 0.02"}}, "notes": ["No barrier was sought between the gas and its adsorbed state."], "run_times": ["a search for a fragment's poses with the learned potential PET-MAD (115 atoms): 659 s on 16 vCPUs (AMD EPYC).", "a search for a step's saddles with the learned potential PET-MAD (115 atoms): 731 s on 16 vCPUs (AMD EPYC).", "rev-vdW-DF2 search for a saddle and its ends in our DFT code, with the learned potential PET-MAD choosing the steps (115 atoms): 1,245 s on 16 vCPUs (AMD EPYC).", "rev-vdW-DF2 relaxation of a slab in our DFT code (108 atoms): 33 s on 16 vCPUs (AMD EPYC).", "rev-vdW-DF2 single point on a slab in our DFT code, with a search for lower electronic states, 3 runs (108 to 115 atoms): 26 to 797 s each on 16 vCPUs (AMD EPYC, Intel Xeon).", "r²SCAN+rVV10 single point on a slab in our DFT code, with a search for lower electronic states, 2 runs (108 to 115 atoms): 128 to 188 s each on 16 vCPUs (AMD EPYC).", "optB88-vdW single point on a slab in our DFT code, with a search for lower electronic states, 2 runs (108 to 115 atoms): 47 to 56 s each on 16 vCPUs (AMD EPYC).", "RPBE single point on a slab in our DFT code, with a search for lower electronic states, 2 runs (108 to 115 atoms): 45 to 159 s each on 16 vCPUs (AMD EPYC, Intel Xeon).", "searches for saddles and their ends with a learned potential, and not DFT (115 atoms): 31 s on one shared H100.", "rev-vdW-DF2 force constants of an adsorbate by finite differences in our DFT code, 2 runs (115 atoms): 428 to 447 s each on 16 vCPUs (AMD EPYC, Intel Xeon)."]}